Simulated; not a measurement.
{"formula": "ReB4", "space_group": "P6_3/mmc", "property": "a first look at the mean thermal expansion and, from orthorhombic up, each axis's", "method": {"name": "quasi-harmonic phonons in a learned potential, starting from the crystal as relaxed in r²SCAN", "program": "the learned potential PET-MAD", "settings": {"potential": "PET-MAD"}, "run_in": "PET-MAD", "by_quantity": ["bulk modulus: PET-MAD, Reuss's bound at 300 K, on a structure that the potential relaxed and DFT didn't", "Grüneisen parameter: PET-MAD, quasi-harmonic to first order, on a structure that the potential relaxed and DFT didn't, at 300 K", "heat capacity: PET-MAD, quasi-harmonic to first order, at constant pressure, on a structure that the potential relaxed and DFT didn't, at 300 K", "linear thermal expansion: PET-MAD, quasi-harmonic to first order, on a structure that the potential relaxed and DFT didn't, at 300 K; a mean over directions", "mean linear thermal expansion: PET-MAD, quasi-harmonic to first order, on a structure that the potential relaxed and DFT didn't; a mean over directions"], "in_general": "The potential, not DFT, relaxes the crystal, whose phonons are calculated with it pulled and pushed. Grüneisen's relation gives the expansion, at the volume of 0 K. A potential's phonons can change erratically with strain. Which axis expands most is often wrong. The potential gives the forces and stresses. Our own scripts relax the crystal and take its compliance and force constants by finite differences, phonopy interpolates those, and the scripts sum over the modes.", "caveats": ["This first-order formula was chosen here over the full quasi-harmonic one because it matched measured expansions better, and this crystal may have been among those compared."]}, "notes": ["Thermal expansion, quasi-harmonic to first order, in the learned potential PET-MAD, which learned r²SCAN. The potential itself relaxed the crystal, to 8.07 Å³ per atom, and every value here is for that structure, which DFT didn't relax. The phonons are on a dense mesh, with the crystal pulled and pushed a little. The axes are those of its cell in P6_3/mmc, with a = 2.94 and c = 10.80 Å. The values along them are very unsure: the length of our pulls alone can part two equivalent directions by 10 × 10⁻⁶/K, as it did when hcp Zr was treated as orthorhombic. It leaves out electrons, spins, defects, melting and other changes of phase, and any anharmonicity beyond the modes' shift with strain."], "structure": {"cell": {"a": 2.929, "c": 10.779}, "sites": [["Re", "2c", "1/3", "2/3", 0.25], ["B", "4f", "1/3", "2/3", 0.0418], ["B", "4f", "1/3", "2/3", 0.6155]], "relaxed_in": "r²SCAN", "starting_structure": "a guess, made by putting its elements into the structure of WB4 from the Open Quantum Materials Database"}, "values": {"mean_linear_thermal_expansion_at_300_K_by_a_learned_potential_in_10⁻⁶/K": 5.2, "mean_linear_thermal_expansion_from_300_to_1000_K_by_a_learned_potential_in_10⁻⁶/K": 7.0, "mean_Grüneisen_parameter_at_300_K_by_a_learned_potential": 1.25, "thermal_pressure_coefficient_at_300_K_by_a_learned_potential_in_MPa/K": 3.95, "Reuss_bulk_modulus_at_300_K_by_a_learned_potential_in_GPa": "252.5 (and 256.6 at 0 K without vibrations)", "heat_capacity_at_constant_pressure_at_300_K_by_a_learned_potential_in_J/(K·mol_of_atoms)": 15.6, "thermal_expansion_along_a_at_300_K_by_a_learned_potential_in_10⁻⁶/K": 6.6, "thermal_expansion_along_b_at_300_K_by_a_learned_potential_in_10⁻⁶/K": 6.6, "thermal_expansion_along_c_at_300_K_by_a_learned_potential_in_10⁻⁶/K": 2.4}, "notes_on_the_results": {"notes": ["At 300 K the mean linear coefficient is 5.2 × 10⁻⁶/K: 6.6 across c and 2.4 along c. The mean coefficient is 1.5 at 100 K, 3.6 at 200 K, 6.2 at 400 K, 6.8 at 500 K, 7.4 at 700 K, 7.7 at 1000 K and 7.9 at 1300 K, and averages 7.0 from 300 to 1000 K. The modes and the stiffness are kept as at 0 K, so a real crystal's coefficient usually rises further when hot.", "At 300 K the coefficient is the mean Grüneisen parameter, 1.25, times the heat capacity, 3.17 J/(K cm³), over three times the bulk modulus, 253.3 GPa by Reuss's bound, all at the volume that zero-point motion gives at 0 K. The first two multiply to the thermal pressure coefficient, by which the pressure rises at fixed volume: 3.95 MPa/K.", "The lowest third of the modes, at 260 cm⁻¹ on average and with 59% of their kinetic energy on Re, have a Grüneisen parameter of 1.35, and add 2.6 × 10⁻⁶/K to the mean coefficient. For the middle third (525 cm⁻¹, 99% on B) those are 1.17 and 1.6, and for the highest (736 cm⁻¹, 100% on B) 1.14 and 1.0.", "If the cell were held, the thermal pressure would grow by 4.16 across c and 3.16 along c, in MPa/K. The compliances that turn that into strain, at the volume of 0 K, are S₁₁ + S₁₂ = 1.65, S₁₃ = −0.10 and S₃₃ = 1.03 per TPa.", "Zero-point motion changes the static crystal's volume by +0.85%, and warming to 300 K by a further +0.22%. That takes the bulk modulus from the static crystal's 256.6 GPa to 252.5. The heat capacity at 300 K is 15.5 J/(K·mol of atoms) at constant volume, and 15.6 at constant pressure."], "on_the_method": {"caveats": ["The phonons are on a dense mesh, with the crystal pulled and pushed a little. The axes are those of its cell in P6_3/mmc, with a = 2.94 and c = 10.80 Å. The values along them are very unsure: the length of our pulls alone can part two equivalent directions by 10 × 10⁻⁶/K, as it did when hcp Zr was treated as orthorhombic. It leaves out electrons, spins, defects, melting and other changes of phase, and any anharmonicity beyond the modes' shift with strain."]}}, "run_times": {"this_calculation": ["The learned potential PET-MAD, relaxation (10 atoms): 11 s on 4 vCPUs (AMD EPYC).", "The learned potential PET-MAD, relaxation, and quasi-harmonic phonons in supercells (10-atom unit cell): 3.6 min on 4 vCPUs (AMD EPYC).", "Together these used 15 vCPU-minutes."]}}